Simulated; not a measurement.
{"formula": "VRuAs", "space_group": "F-43m", "property": "point defect", "of": {"defect": "Ge on As's site"}, "method": {"name": "HSE06 supercell at one k-point, with the atoms held where r²SCAN left them after a search in PBEsol, and corrected for its size", "program": "VASP 6.6.1, with our DFT code for the band gap and the permittivities, and pydefect 0.10.1 for the correction"}, "notes": ["Charges from +1 to −1 were calculated, in a supercell of 48 atoms whose images lie 10.0 Å apart. There, at one mean-value k-point, away from Γ, VASP relaxed eight defect structures with PBEsol, and then, with r²SCAN, the best at each charge that the defect held. A relaxation stops, often at its first step in the second functional, once it is predicted to gain under 4 meV more in the first or 8 meV in the second, and that gain is counted. One that runs out of steps may have up to 50 meV left. The size correction (after Kumagai and Oba) uses a static permittivity of 45.", "This method can miss carriers that trap themselves on low-spin Co in its oxides, so it may miss one on Ru here, and a shallow level may in truth be deep.", "Only the nearest neighbours are listed, so longer bonds may be left out."], "caution": "Some of these results are doubtful; see the notes after them.", "structure": {"cell": {"a": 5.75}, "sites": [["V", "4a", 0, 0, 0], ["Ru", "4c", 0.25, 0.25, 0.25], ["As", "4b", 0.5, 0.5, 0.5]], "relaxed_in": "r²SCAN", "starting_structure": "a calculated one from the Open Quantum Materials Database"}, "values": {"host_band_gap_eV": 1.16}, "ground_state": {"method": "r²SCAN", "program": "our DFT code", "energy_above_hull_meV_per_atom": 0, "magnetic_order": "none"}, "notes_on_the_results": {"notes": ["VASP then ran HSE06 on two of the defect's structures and on the perfect cell, with the atoms held. Those are the states that were stable in r²SCAN or might become so, and the hybrid hasn't tested any other charge. The valence-band top is the perfect cell's highest level, moved by r²SCAN's step from its k-point to the true top, and the gap of 1.2 eV is HSE06's by our DFT code.", "In a hybrid, at least one of this crystal's defects came out stable throughout the gap with its spin spread over many atoms. So the host's own atoms probably take moments in any cell that has spin, which then lies far too low beside those that were run without it. No charge or level here is settled.", "As the Fermi level rises through the gap, the defect's charge seems to go from 0 to −1. (0/−1) came out shallow: no deeper state of its hole was found, and a hydrogen-like model with a calculated band mass of 0.8 free-electron masses binds it by under 0.01 eV. No positive state was found to be stable in the gap.", "Counting from the valence-band top, the study from r²SCAN's energies, in the same gap, has (0/−1) shallow, under 0.01 eV from the valence-band top by a hydrogen-like model.", "At a charge of −1, it has 4 Ru at 2.51 Å and 6 V at 2.86 Å, where As had 4 Ru at 2.49 Å and 6 V at 2.87 Å.", "In HSE06 some of the charge is in a band at a charge of 0, so that state is left out.", "These further numbers aren't settled. A state at a charge of 0 isn't counted, since some of the charge is in a band. If it is counted, then by HSE06's own states, at 0 and −1, (0/−1) lies 0.04 eV above the valence-band top. The energy of so spread a hole depends on the cell. At its one k-point, the perfect crystal's highest filled level lies 0.31 eV below the valence-band top, and the hole gains up to 0.17 eV by exchange with itself.", "The remaining notes are on the crystal's structure and ground state.", "Learned potentials relaxed some other structures of this formula and put them higher, and DFT didn't calculate them, so one may still be lower.", "In r²SCAN, a gap as narrow as this crystal's is often half the real one, or less."], "on_the_method": {"known_error": "Only two deep acceptors' levels were checked, which were 0.06 and 0.13 eV deeper than measured."}}, "run_times": {"this_property": ["Our DFT code, r²SCAN single point (3 atoms, 6×6×6 k-mesh): 5 s on 4 vCPUs (AMD EPYC).", "Our DFT code, HSE06 single point with band energies (3 atoms, 7×7×7 k-mesh, bands at 7 k-points): 45 s on 16 vCPUs (AMD EPYC).", "Our DFT code, r²SCAN single point with band energies (3 atoms, 7×7×7 k-mesh, bands at 4 k-points): 5 s on 4 vCPUs (AMD EPYC).", "Our DFT code, r²SCAN DFPT Γ-point phonons, permittivity and Born charges with their ground state (3 atoms, 8×8×8 k-mesh, further k-points of its own for the field's response): 19 s on 4 vCPUs (AMD EPYC).", "pydefect, finite-size charge corrections, 8 runs: 2 to 3 s each on 4 vCPUs (AMD EPYC), summing to 23 s.", "Its runs, timed or not, include those on the perfect crystal, and the semilocal search for the defect's structures."]}}